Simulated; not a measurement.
{"formula": "Zn2PN3", "space_group": "Cmc2_1", "property": "relaxed structure and ground state", "method": {"name": "r²SCAN0", "program": "dft", "in_general": "The crystal is relaxed with density functional theory in a plane-wave PAW code, using r²SCAN0, a hybrid of r²SCAN with a quarter of exact exchange, with spin. DFT starts from a learned potential's guess (PET-MAD or PET-OMat) where that lies near the starting structure, and from the starting structure too where the guess goes far. A few collinear magnetic orders are tried wherever a moment survives, and the relaxation keeps the starting symmetry unless such an order lowers it. All this is at 0 K, for perfectly ordered crystals, without zero-point energy, spin–orbit coupling, a Hubbard U or long-range dispersion forces. Here r²SCAN relaxes each crystal first and searches its magnetic orders. r²SCAN0 then relaxes it again on a coarser k-mesh, and its energy is corrected to the usual mesh by the change that r²SCAN shows between the two. In HSE06, where we tested it, that leaves an error of about 2 meV per atom in an insulator, and up to 20 in a metal. Where both functionals give a crystal no moments and a gap of over 0.15 eV, and r²SCAN shows that the coarser mesh displaces its structure, that is corrected in the same way."}, "structure": {"cell": {"a": 9.312, "b": 5.431, "c": 4.894}, "sites": [["Zn", "8b", 0.1649, 0.1597, 0], ["P", "4a", 0, 0.3403, 0.4888], ["N", "4a", 0, 0.3824, 0.8346], ["N", "8b", 0.1438, 0.1964, 0.4066]], "relaxed_in": "r²SCAN0", "starting_structure": "a calculated one from the Materials Project", "before_relaxation": {"space_group": "Cmc2_1", "cell": {"a": 9.332, "b": 5.45, "c": 4.93}, "sites": [["Zn", "8b", 0.1648, 0.1592, 0], ["P", "4a", 0, 0.3404, 0.4871], ["N", "4a", 0, 0.3821, 0.8326], ["N", "8b", 0.1441, 0.1962, 0.4048]]}}, "values": {"volume_Å3_per_atom": 10.31, "density_g_per_cm3": 5.47, "formation_energy_eV_per_atom": -0.616, "band_gap_eV": 5.3, "least_direct_gap_eV": 6.13, "magnetic_order": "none"}, "notes_on_the_results": {"notes": ["Relaxed Zn₂PN₃: space group Cmc2_1, 12 atoms in the primitive cell, 10.31 Å³ per atom, 5.47 g/cm³", "Neighbours: Zn has 4 N (2 at 2.00, 1 at 2.01 and 1 at 2.12 Å) [ZnN₄ tetrahedron, angles 105 to 114°]. P has 4 N (2 at 1.60, 1 at 1.68 and 1 at 1.71 Å). N1 has 2 P at 1.68 and 1.71 Å (124° apart) and 2 Zn at 2.12 Å. N2 has 1 P at 1.60 Å and 3 Zn (2 at 2.00 and 1 at 2.01 Å). The shortest Zn–Zn distance is 3.00 Å.", "Formation energy: −0.616 eV per atom, from hcp Zn (space group P6_3/mmc), black P (space group Cmce; measured enthalpies usually start from red P or else from white P, which lies higher) and N₂ molecules.", "Magnetism: no moments.", "r²SCAN had relaxed the crystal to 10.44 Å³ per atom.", "Band gap (r²SCAN0): 5.30 eV, indirect, from a point near k = (0, 0.67, 0) to Γ. The least direct gap is 6.13 eV, at Γ. On this structure r²SCAN's gap is 3.23 eV, and its least direct gap is 3.97 eV. Here k is in the reciprocal axes of the conventional cell."]}, "run_times": {"this_calculation": ["r²SCAN single point, 4 runs (12 atoms): from 8 s (36 k-points) to 17 s (300 k-points) on 4 vCPUs, summing to 49 s.", "r²SCAN relaxation (12 atoms, 72 k-points, 6 steps): 11 s on 4 vCPUs (AMD EPYC).", "r²SCAN0 relaxation (12 atoms, 36 k-points, 6 steps): 22 s on 16 vCPUs (AMD EPYC).", "r²SCAN single point with band energies, 3 runs (12 atoms, 96 k-points): from 12 s (bands at 14 k-points) to 21 s (bands at 101 k-points) on 4 vCPUs, summing to 53 s.", "r²SCAN0 single point with band energies (12 atoms, 48 k-points, bands at 1 k-point): 22 s on 16 vCPUs (AMD EPYC).", "Together these used 19 vCPU-minutes."]}}